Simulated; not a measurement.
{"formula": "Ti4VSiSb2", "space_group": "I4/mcm", "property": "Bader charges", "method": {"name": "r²SCAN, with Bader's analysis of the density", "program": "our DFT code", "known_error": "In our tests on over 100 crystals, our DFT code's and VASP's mean charges of an element differed by 0.01 e in the median, and by about 0.3 e at most, in perchlorates, where our DFT code's match a calculation with all the electrons."}, "notes": ["A Bader charge is not an oxidation state: in a salt it's usually smaller, and in an alloy it also counts how the atoms share the space.", "Our own script averages the atoms' charges, and gives any maximum of the density on a bond between two like atoms of a non-metal or metalloid to those atoms.", "Electrons between the atoms, as in an electride, count as an atom's unless the density has a maximum there.", "The values leave out spin–orbit coupling."], "caution": "The crystal's structure or ground state is in some doubt; see the notes after the results.", "structure": {"cell": {"a": 10.336, "c": 5.064}, "sites": [["Ti", "16k", 0.0743, 0.2101, 0], ["V", "4b", 0, 0.5, 0.25], ["Si", "4a", 0, 0, 0.25], ["Sb", "8h", 0.1615, 0.6615, 0]], "relaxed_in": "r²SCAN", "starting_structure": "a calculated one, made by putting other elements into a structure from the Materials Project or the Crystallography Open Database and relaxing it with the learned potential PET-OMat"}, "values": {"mean_charges_e": {"Ti": 1.08, "V": 0.53, "Si": -1.63, "Sb": -1.62}, "mean_basin_volumes_Å3": {"Ti": 11.9, "V": 13.3, "Si": 19.9, "Sb": 27.3}}, "ground_state": {"method": "r²SCAN", "program": "our DFT code", "energy_above_hull_meV_per_atom": 0, "magnetic_order": "antiferromagnetic"}, "notes_on_the_results": {"notes": ["The remaining notes are on the crystal's structure and ground state.", "Only some starts reach its moments, and DFT often gives such a metal moments that the real one lacks, so this one's may not be real."]}, "run_times": {"this_property": ["Our DFT code, r²SCAN single point with Bader charges (32 atoms, 180 k-points, spin-polarised): 59 s on 16 vCPUs (AMD EPYC)."]}}